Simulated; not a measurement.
{"formula": "Ca2Mg3Zn3Ge3", "space_group": "P-62m", "property": "plasma frequency and Fermi velocity", "method": {"name": "r²SCAN", "program": "The DFT code and BoltzTraP2 26.3.1", "known_error": "In our tests on 28 metals, its plasma frequencies missed the measured ones by 13% in the median and were mostly too high, most of all in the magnets Fe and FeSn, at 1.7 and 2.6 times the measured."}, "notes": ["BoltzTraP2 interpolated the bands from 108 irreducible k-points. The sums over the Fermi surface are at 300 K, without spin–orbit coupling. The plasma frequency is Drude's, unscreened. All electrons are taken to have one mean free path λ, which isn't calculated. Correlations that make electrons heavier are left out."], "values": {"plasma_frequency_eV": 2.77, "rms_fermi_velocity_1e5_m_per_s": 5.1, "resistivity_times_mean_free_path_1e-16_ohm_m2": 34.8, "lowest_plasma_frequency_eV": 2.14, "highest_plasma_frequency_eV": 3.74, "resistivity_times_mean_free_path_along_best_axis_1e-16_ohm_m2": 20.4, "resistivity_times_mean_free_path_along_worst_axis_1e-16_ohm_m2": 53.6}, "structure": {"cell": {"a": 7.903, "c": 4.162}, "sites": [["Ca", "2c", "1/3", "2/3", 0], ["Mg", "3g", 0.2815, 0, 0.5], ["Zn", "3f", 0.807, 0, 0], ["Ge", "3g", 0.6228, 0, 0.5]], "relaxed_in": "r²SCAN", "starting_structure": "a calculated one, made by putting other elements into a structure from the Materials Project or the Crystallography Open Database and relaxing it with the learned potential PET-OMat"}, "ground_state": {"method": "r²SCAN", "program": "dft", "energy_above_hull_meV_per_atom": 19, "magnetic_order": "none"}, "notes_on_the_results": {"notes": ["The plasma frequency is 2.14 eV in the ab plane and 3.74 along c, with a root mean square of 2.77. On their own k-mesh, these sums have 0.23 states per eV and atom at the Fermi level.", "The resistivity times λ is 53.6 × 10⁻¹⁶ Ω m² in the ab plane and 20.4 along c, with a harmonic mean of 34.8."]}, "run_times": {"this_property": ["r²SCAN single point with band energies (11 atoms, 250 k-points, bands at 42 k-points): 33 s on 4 vCPUs (AMD EPYC).", "r²SCAN single point with band energies, 2 runs (11 atoms, 250 k-points): 11 s (bands at 108 k-points) and 22 s (bands at 320 k-points) on 16 vCPUs (AMD EPYC).", "BoltzTraP2, band interpolation and Boltzmann transport, 2 runs (11 atoms, 5 bands): 4 s (42 irreducible k-points) and 4 s (108 irreducible k-points) on 4 vCPUs (AMD EPYC).", "Together these used 12 vCPU-minutes."]}}